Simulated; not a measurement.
{"formula": "HgCrTeO6", "space_group": "C2/c", "property": "electric field gradients and quadrupole couplings", "method": {"name": "r²SCAN", "program": "dft", "known_error": "These runs use the DFT code's usual PAW data, as the ground state did."}, "notes": ["The gradients are for atoms at rest. Vzz is the tensor's principal value of largest size. A coupling is the size of eQVzz/h, for the isotope's tabulated quadrupole moment Q (Stone, IAEA, INDC(NDS)-0833, 2021). A site's number counts its element's sites in the structure's order.", "Spin–orbit coupling is left out, which can move the gradients at and beside Hg and Te. In our tests it moved some heavy elements' by next to nothing, and Bi's in Bi₂Se₃ by over half.", "We haven't compared a gradient at Hg with measurement, so the known error doesn't cover it.", "The gradients are those of the magnetic state, whose order, uneven filling of the orbitals or slight distortion can give a site a gradient or an asymmetry that the structure's symmetry forbids. Where it makes a site's atoms differ, the largest is given. An NQR line leaves out the hyperfine field of that order, which would split it.", "The remaining notes are on the crystal's structure and ground state.", "r²SCAN can choose the wrong magnetic order, or give one to a crystal that really has none."], "caution": "Some of these results are doubtful; see the notes after them.", "values": {"sites": {"Hg": {"Vzz_1e21_V_per_m2": -47.2, "asymmetry": 0.43, "Vzz_axis": "towards a neighbouring O", "isotope": "201Hg", "quadrupole_coupling_size_MHz": 442, "highest_NQR_line_MHz": 228}, "Cr": {"Vzz_1e21_V_per_m2": -5.93, "asymmetry": 0.68, "isotope": "53Cr", "quadrupole_coupling_size_MHz": 21.5, "highest_NQR_line_MHz": 11.5}, "Te": {"Vzz_1e21_V_per_m2": 6.68, "asymmetry": 0.5}, "O1": {"Vzz_1e21_V_per_m2": 7.94, "asymmetry": 0.66, "isotope": "17O", "quadrupole_coupling_size_MHz": 4.91, "highest_NQR_line_MHz": 1.37}, "O2": {"Vzz_1e21_V_per_m2": -12.0, "asymmetry": 0.63, "isotope": "17O", "quadrupole_coupling_size_MHz": 7.42, "highest_NQR_line_MHz": 2.09}, "O3": {"Vzz_1e21_V_per_m2": 8.89, "asymmetry": 0.97, "isotope": "17O", "quadrupole_coupling_size_MHz": 5.5, "highest_NQR_line_MHz": 1.46}}}, "structure": {"cell": {"a": 5.089, "b": 9.047, "c": 10.217, "beta": 96.16}, "sites": [["Hg", "4a", 0, 0, 0], ["Cr", "4e", 0, 0.3021, 0.25], ["Te", "4e", 0, 0.6217, 0.25], ["O", "8f", 0.1047, 0.4563, 0.1472], ["O", "8f", 0.1695, 0.1478, 0.1387], ["O", "8f", 0.1841, 0.2411, 0.6489]], "relaxed_in": "r²SCAN", "starting_structure": "a calculated one from the Open Quantum Materials Database"}, "ground_state": {"method": "r²SCAN", "program": "dft", "energy_above_hull_meV_per_atom": 12, "magnetic_order": "antiferromagnetic"}, "notes_on_the_results": {"notes": ["Where the asymmetry is near 1, Vzz's sign and axis say little.", "The remaining notes are on the crystal's structure and ground state.", "The crystal's relaxation moved far from the starting structure.", "Without a U, the gap in r²SCAN of a compound with moments on an open d shell can be several times too narrow."]}, "run_times": {"this_property": ["r²SCAN single point with electric field gradients (36 atoms, 90 k-points, spin-polarised): 1.8 min on 16 vCPUs (Intel Xeon)."]}}